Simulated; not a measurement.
{"formula": "CuMo3O10·H2O", "space_group": "Pnma", "property": "band gap", "method": {"name": "HSE06, without phonons or spin–orbit coupling", "program": "dft", "known_error": "In our tests on nine magnetic oxides of copper, HSE06's gap was always wider than the measured one, by 1.4 eV on average."}, "notes": ["Excitations within a partly filled d shell can absorb light far below this gap.", "Coordinates of k are in the reciprocal axes of the conventional cell.", "The remaining notes are on the crystal's structure and ground state.", "r²SCAN can choose the wrong magnetic order, or give one to a crystal that really has none."], "values": {"band_gap_eV": 3.56, "gap_type": "direct", "valence_top_at": "zone-boundary point k = (0.5, 0.5, 0.5)", "conduction_bottom_at": "zone-boundary point k = (0.5, 0.5, 0.5)", "least_direct_gap_eV": 3.56, "sizes_of_the_largest_moments_within_atomic_spheres_μB": {"Cu": 0.79}}, "structure": {"cell": {"a": 9.06, "b": 7.676, "c": 11.988}, "sites": [["Cu", "4c", 0.0481, 0.25, 0.0784], ["Mo", "4c", 0.1425, 0.25, 0.375], ["Mo", "8d", 0.1409, 0.0031, 0.6019], ["O", "4c", 0.0224, 0.25, 0.9161], ["O", "4c", 0.1023, 0.25, 0.2328], ["O", "4c", 0.13, 0.25, 0.5606], ["O", "4c", 0.3332, 0.25, 0.3898], ["O", "4c", 0.4023, 0.25, 0.098], ["O", "8d", 0.0908, 0.0178, 0.4153], ["O", "8d", 0.1413, 0.0398, 0.7413], ["O", "8d", 0.1763, 0.0397, 0.0656], ["H", "8d", 0.0648, 0.15, 0.8774]], "relaxed_in": "r²SCAN", "starting_structure": "a calculated one from the Materials Cloud three-dimensional crystals database, as copied in the data set Massive Atomic Diversity"}, "ground_state": {"method": "r²SCAN", "program": "dft", "energy_above_hull_meV_per_atom": 35, "band_gap_eV": 1.31, "magnetic_order": "antiferromagnetic"}, "run_times": {"this_property": ["HSE06 single point with band energies (68 atoms, 8 k-points, bands at 4 k-points, spin-polarised): 4.4 min on 32 vCPUs (Intel Xeon)."]}}